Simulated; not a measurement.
{"formula": "CrNp8S17", "space_group": "C2/m", "property": "magnetic ground state among collinear orders", "method": {"name": "r²SCAN", "program": "dft", "known_error": "On compounds of Ce, Yb and the actinides in our tests, it told rightly whether a magnet has a net moment or is an antiferromagnet in 29 of 41, and gave moments to 30 of 43 that have no magnetic order."}, "notes": ["The moments are spins alone, and a site's is that within a sphere whose radius is about 0.4 of its atom's shortest bond.", "A label such as Np1 counts that element's sites, in the structure's order.", "The values with spin–orbit coupling rest on a further run, with no atom moved and the spins started along c. All the others leave it out. A small change in an actinide's spin doesn't show that the coupling matters little.", "The polarisation is averaged over about 0.1 eV.", "A partly filled 5f shell has several states in r²SCAN, and a calculation can end in one that is up to 0.1 eV per atom above the lowest, with another gap and another ranking of the magnetic orders.", "The moments on neptunium are the spins alone, without the orbital moment, which opposes the spin and is usually as large or larger. The real moments on neptunium, and their order, may be quite different, or they may vanish.", "r²SCAN can give a metal moments that are too large, or that the real one lacks, and can choose the wrong order."], "caution": "Some of these results are doubtful; see the notes after them.", "values": {"magnetic_order": "ferromagnetic", "kind_of_order_is_decided_in_this_method": false, "net_moment_μB_per_formula_unit": 28.0, "magnetisation_T": 0.57, "site_moments_μB": {"Cr": 2.64, "Np1": 2.97, "Np2": 3.27, "Np3": 3.03, "S1": -0.09, "S2": -0.09, "S3": -0.1, "S4": -0.11, "S5": -0.14, "S6": -0.09, "S7": -0.1}, "spin_polarisation_at_fermi_level_percent": 100, "whole_band_gap_of_the_insulating_spin_eV": 1.65, "with_spin_orbit": {"sizes_of_spin_moments_μB": {"Cr": 2.65, "Np": {"from": 2.82, "to": 3.1}}, "net_spin_moment_μB_per_formula_unit": 26.96}, "without_it_on_the_same_k_points": {"sizes_of_spin_moments_μB": {"Cr": 2.66, "Np": {"from": 2.97, "to": 3.26}}, "net_spin_moment_μB_per_formula_unit": 28.0}, "list_of_orders": [{"order": "spins opposed in none of the Cr–Np3 pairs at 3.94 Å, all of the Np1–Np3 pairs at 4.09 Å, none at 4.14 Å, none of the Cr–Np1 pairs at 5.00 Å, none of the Np1–Np3 pairs at 5.31 Å and none of the Np1–Np2 pairs at 5.36 Å", "energy_meV_per_magnetic_atom": -22}, {"order": "spins opposed in none of the Cr–Np3 pairs at 3.94 Å, all of the Np1–Np3 pairs at 4.09 Å, none at 4.14 Å, none of the Cr–Np1 pairs at 5.00 Å, all of the Np1–Np3 pairs at 5.31 Å and all of the Np1–Np2 pairs at 5.36 Å", "energy_meV_per_magnetic_atom": -20}, {"order": "spins opposed in none of the Cr–Np3 pairs at 3.94 Å, none of the Np1–Np3 pairs at 4.09 Å, all at 4.14 Å, all of the Cr–Np1 pairs at 5.00 Å, all of the Np1–Np3 pairs at 5.31 Å and all of the Np1–Np2 pairs at 5.36 Å", "energy_meV_per_magnetic_atom": -17.6}, {"order": "Cr opposed to Np (spins opposed in all of the Cr–Np3 pairs at 3.94 Å, none of the Np1–Np3 pairs at 4.09 Å, none at 4.14 Å, all of the Cr–Np1 pairs at 5.00 Å, none of the Np1–Np3 pairs at 5.31 Å and none of the Np1–Np2 pairs at 5.36 Å)", "energy_meV_per_magnetic_atom": -4.8}, {"order": "parallel spins", "energy_meV_per_magnetic_atom": 0}]}, "structure": {"cell": {"a": 13.305, "b": 8.459, "c": 10.419, "beta": 101.45}, "sites": [["Cr", "2a", 0, 0, 0], ["Np", "4i", 0.2105, 0, 0.4563], ["Np", "4i", 0.3201, 0, 0.975], ["Np", "8j", 0.0587, 0.2435, 0.7066], ["S", "2c", 0, 0, 0.5], ["S", "4i", 0.0579, 0, 0.2273], ["S", "4i", 0.2099, 0, 0.7192], ["S", "4i", 0.3047, 0, 0.245], ["S", "4i", 0.4781, 0, 0.8279], ["S", "8j", 0.1276, 0.3011, 0.4679], ["S", "8j", 0.1315, 0.1873, 0.9696]], "relaxed_in": "r²SCAN", "starting_structure": "a guess, made by putting other elements into another crystal's structure, and relaxing or resizing it with learned potentials"}, "ground_state": {"method": "r²SCAN", "program": "dft", "energy_above_hull_meV_per_atom": 2}, "notes_on_the_results": {"notes": ["By their coarse meshes of k-points, the list's energies can be several meV off.", "The magnetic order is undecided, since the lowest states are too close to rank with confidence. One of them has a net moment of 22.0 μB per formula unit, and the values are for another. The pairs that S bridges at over 140° are Cr–S–Np at 5.02 Å (154°); and Np–S–Np at 5.31 to 5.94 Å (147 to 180°).", "This is the lowest state found from 69 collinear starts. The list's distances and energies, per Cr or Np atom, are from rougher runs with fewer k-points, on the structure relaxed from parallel spins. With the two compared states relaxed and with the full k-points, the best other state (spins opposed in 1/4 of the Cr–Np3 pairs at 3.94 Å, 1/4 of Np1–Np3 at 4.09 Å, 3/4 at 4.14 Å, half of Cr–Np1 at 5.00 Å, 1/4 of Np1–Np3 at 5.31 Å and half of Np1–Np2 at 5.36 Å) lies 7.5 meV per Cr or Np atom higher. The list leaves out further states, from −17.2 up.", "The list's differences are far larger than the final runs', so its states probably have other fillings of the orbitals, and those differences aren't couplings of the spins.", "It is a half-metal, with its gap in the minority spin. r²SCAN puts the filled 5f levels of neptunium too high and the empty ones too low, which can close a gap, and then makes its magnetic order and spin polarisation unreliable.", "The ground state's bands, in r²SCAN, touch or overlap only slightly, and that functional can close a real gap.", "Spin–orbit coupling takes the ground state's density of states at the Fermi level from 0.11 to 0.00 per eV per atom."]}}